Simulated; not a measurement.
{"material": "amorphous Sc₀.₇Ta₀.₃O₁.₈ on GaN", "family": "amorphous insulators on GaN and silicon carbide", "design": {"channel": "GaN", "host": "Sc", "guest": "Ta", "share": 0.3, "nitrogen": 0}, "what": "band alignment of amorphous Sc₀.₇Ta₀.₃O₁.₈ on GaN(0001)", "method": "The line-up is the mean of 9 stacks in r²SCAN, and the insulator's edges are the median of 6 vibrating cells in dielectric-dependent PBE0. All were quenched with the learned potential PET-MAD. The channel's edges are HSE06's, with spin–orbit coupling. The code is our DFT code, but for the channel's lattice and spin–orbit shift and the permittivity, which are VASP's. The interfaces are abrupt, with no interlayer. A stack has a gap if r²SCAN gives it over 0.3 eV at its one k-point. The others are averaged in, and the barriers are unsound if they are the majority. VASP is version 6.6.1, in our patched build r9 for the channel, and our patched build r10 for the permittivity. Stacks and cells of the glass are tested by their structures, with limits of our own, and those that fail are left out of the means. A stack fails if no chain of bonds leads through its insulator, if it holds a molecule of N₂, or if it partly crystallised. A cell of the glass fails for either of the last two reasons, and also counts as partly crystallised if neighbouring cations' bond-order vectors q₆ overlap by over 0.5 on average. One with a bond between two anions is also run in r²SCAN on 2×2×2 k-points, and fails unless it has a gap of at least 0.5 eV there. Any that fail several tests are counted under only one. The method's own check against measurements was made without these tests. In 2 of the 6 cells of the glass that count, the conduction edge passes over a different number of empty levels in the snapshot than at rest, so its shift with the vibrations is partly a change of level. PET-MAD gives forces in two ways, as the gradient of its energy and by a quicker direct prediction, which needn't agree with it. The glass alone was quenched with the gradient. The stacks, and the glasses in the method's own check against measurements, were quenched with the direct forces. On average, the middles of the stacks' films are 81% as dense as the glass. The optical permittivity is from r²SCAN in VASP.", "check_against_measurements": {"summary": "Barriers for holes were compared with 18 photoemission values from three groups, mostly of simple oxides on GaN. A change of insulator within one group's values was 0.63 eV off, against 1.03 eV for predicting no change, but among the metal oxides alone it was hardly better than predicting no change. Barriers for electrons failed the same check (1.6 eV off, no better than no change), and oxynitrides, the interface's own dipole and the other properties are unchecked.", "properties": {"barrier for holes": {"bar": "missed, with an error in a change of 0.63 eV, where 0.5 was allowed and predicting no change gives 1.03", "least_change_taken_as_resolved": "0.65 eV"}}, "failed": {"barrier for electrons": "an error in a change of 1.63 eV, against a bar of 0.50 and 1.60 for predicting no change"}}, "known_limit": "Against 12 measured cases on GaN and SiC, ten of this method's conduction edges were within about 0.8 eV, as often high as low. MgO's was about 3 eV too low, and that of an oxide of Al and Ti 1.5 eV too high. So a change in the barrier for electrons between insulators was no better than predicting none.", "caveats": ["By our own rule, a cell is partly crystallised if its cations' strongest Bragg peak is over half a perfect crystal's. Glassy ones have 0.15 to 0.4 of it, and some lie between.", "The hybrid's gaps of these glasses can miss those of real films by about 2 eV either way. Silica's is 9.9 eV against a measured 8.9 (Afanas'ev and Stesmans, 2000), and MgO's barriers on GaN are 2.3 eV for holes and 0.1 for electrons, against a measured 1.2 and 2.8 (Supardan and colleagues, 2019)."], "percent_of_stacks_with_a_gap": 100.0, "channel_gap_ev": 3.154, "values": {"electron_barrier_ev": 1.283, "hole_barrier_ev": 1.189, "insulator_gap_ev": 5.627, "density_g_cm3": 5.198, "optical_permittivity": 4.1}, "standard_errors_of_sampling": {"electron_barrier_ev": 0.107, "hole_barrier_ev": 0.096, "insulator_gap_ev": 0.103, "density_g_cm3": 0.066, "optical_permittivity": 0.043}, "tests_of_the_structures": {"stacks": {"calculated": 10, "passed": 9, "partly_crystallised": 1}, "cells_of_the_glass": {"calculated": 6, "passed": 6}}, "definitions": "The barrier for holes is the channel's valence edge less the insulator's, and that for electrons is the insulator's conduction edge less the channel's. By our own rule, the glass's valence edge passes over one filled level for every 20 anions, which in oxides usually puts it 0.2 to 0.7 eV under the highest, and with nitrogen can put it further. Its conduction edge passes over up to as many empty levels that are spread over fewer than ten atoms.", "run_times": ["r²SCAN and HSE06 on the channel's crystal in our DFT code (4 atoms): 11 s on 16 vCPUs (Intel Xeon).", "melt and quench of the insulator on the channel with PET-MAD, 10 runs (289 atoms): 816 to 2,379 s each on 16 vCPUs (AMD EPYC, Intel Xeon).", "r²SCAN relaxation of the stack in our DFT code, 10 runs (379 atoms): 328 to 994 s each on 16 vCPUs (AMD EPYC, Intel Xeon).", "melt, quench and vibrations of the glass with PET-MAD, on its energy's gradient, 6 runs (101 atoms): 2,074 to 4,147 s each on 4 vCPUs (AMD EPYC, Intel Xeon).", "r²SCAN relaxation of the glass in our DFT code, 6 runs (101 atoms): 94 to 282 s each on 16 vCPUs (AMD EPYC, Intel Xeon).", "levels of the glass in our DFT code, once with HSE06 and twice with dielectric-dependent PBE0, 6 runs (101 atoms): 212 to 426 s each on 16 vCPUs (AMD EPYC, Intel Xeon)."]}